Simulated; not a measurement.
{"material": "amorphous SiO₂/largely crystalline HfO₂ with an oxide layer of 75% Y and 25% Tl", "family": "dipole layers between amorphous silica and largely crystalline hafnia", "design": {"dopant": "Tl", "codopant": "Y", "share": 75}, "added_cations_1e14_per_cm2": {"Tl": 1.81, "Y": 5.44}, "method": "Learned potentials made this structure. NEP89 quenched the two films, and PET-MAD relaxed them, and then, with every mass set to 25 u, melted the middle of the stack at 5000 K, held it at 3200 K for 4.5 ps, cooled it to 1400 K in 9 ps and then to 100 K, and relaxed it. r²SCAN at 500 eV (PAW, Γ point, dipole correction) then relaxed it for up to 12 steps, towards 0.12 eV/Å. Atoms tagged 0 stayed where the potentials put them, and those tagged 2 moved as one body. The undoped stacks' and crystalline oxides' values were calculated beforehand in the DFT code, with the same PAW files. A threshold shift is the vacuum step of a blank, which is the same stack with a layer of HfO₂, less this stack's.", "check_against_measurements": "This method missed its check: for six elements, differences between mean shifts were 0.32 V off, where 0.25 was allowed and predicting no change gives 0.44. That supports a large change's direction, and not its size. The other quantities are unchecked. No measured shift was compared for Tl. Measured with Y alone, in other stacks: −0.14 V for 0.1 nm of its oxide, and −0.22 V for 0.7 nm (Zheng et al., IEEE Transactions on Electron Devices, 2022).", "limits": "There is no silicon channel, gate metal or fixed charge, and the layer was put at the interface by hand. The potentials have no explicit long-range electrostatics. PET-MAD's energies favour large dipoles more than r²SCAN's do, so it probably exaggerates differences between layers. The slab's free faces can set its gap. The melt's height is fixed by an assumed volume for each oxide, which the added thickness mostly repeats.", "note": "This is one small glass. Its step scatters from glass to glass by 0.6 to 1.2 V, depending on the layer, so only the mean of many is a prediction. A state's shares are as the DFT code divides it among the atoms, and another division would give other shares.", "zero_of_the_shifts": "The blank only adds HfO₂ to HfO₂, which should shift nothing, yet its vacuum step lies 0.26 ± 0.05 V from that of the stack with no layer, for an unknown cause. So the zero of these shifts is unsure by about that much, and those from the blank were mostly more negative than the measured ones.", "threshold_shift_of_all_cells_V": {"mean": -0.614, "standard_error": 0.071, "cells": 126, "mean_from_the_stack_with_no_layer": -0.345}, "r2SCAN": {"vacuum_step_hafnia_less_silica_eV": 0.112, "slab_gap_eV": 3.679, "highest_filled_state_shares": {"O": 0.75, "Si": 0.01, "Hf": 0.03, "Y": 0.02, "Tl": 0.19}, "lowest_empty_state_shares": {"O": 0.62, "Si": 0.36, "Hf": 0.0, "Y": 0.01, "Tl": 0.01}, "threshold_shift_V": -1.341, "largest_force_left_eV_per_angstrom": 1.16, "dopants": {"Tl": {"effective_coordination_number": 3.5, "oxygen_bond_angstrom": 2.521, "share_of_its_oxygens_on_Si": 0.38, "share_of_its_oxygens_on_Hf": 0.62}, "Y": {"effective_coordination_number": 5.08, "oxygen_bond_angstrom": 2.272, "share_of_its_oxygens_on_Si": 0.41, "share_of_its_oxygens_on_Hf": 0.7}}, "Si_O_Si_bridges": 42, "oxygens_on_one_Si": 11, "O_O_bonds": 0}, "structure_from_the_learned_potentials": {"cell_angstrom": [10.5, 10.5, 29.0], "elements": "O Si O O Si Si O O O O O Si O Si O Si O O Si O O O O Si Si O Si O Si O Si O O O Si Si O O Si O O O Si O Si O Si Si Si O O O Si Si O O O Si O O O O O O O Si O O O O O O O O O Hf Hf O O O O O O O O Hf O O O O O O O Hf O O O O O O Hf Hf O O O O Hf O Hf Hf O O O Hf Hf O O O O Hf O O O Hf O Hf O O O Hf Hf Hf O Hf O Hf O Hf Hf Hf Hf O O Hf O Y Tl O O Y O O O O Y O Y Tl Y Y O O", "tags": "100000110010011000101101101111001010101110010001001100001110001000001010212211122222122112221212211112211111122111121221112122222222221111221111111111111111111111", "positions_angstrom": [[8.752, 9.373, 9.509], [5.124, 1.172, 6.094], [5.323, 3.706, 8.432], [8.865, 1.651, 5.797], [7.66, 2.62, 6.316], [10.136, 1.412, 6.767], [9.456, 3.27, 12.313], [2.804, 2.982, 12.026], [8.237, 4.099, 6.063], [4.528, 6.225, 8.438], [10.38, 9.018, 11.718], [8.641, 9.618, 7.924], [7.549, 8.554, 5.072], [4.61, 9.954, 16.256], [3.382, 8.94, 16.092], [0.167, 6.698, 8.458], [8.772, 8.165, 7.222], [3.753, 8.69, 8.899], [3.259, 10.173, 9.145], [9.89, 0.076, 7.645], [9.597, 4.219, 9.908], [5.315, 1.181, 12.727], [0.75, 8.021, 7.662], [9.36, 8.377, 10.659], [0.3, 9.873, 13.063], [2.434, 0.303, 7.958], [6.456, 8.334, 11.213], [8.027, 7.965, 11.451], [2.174, 3.788, 10.821], [3.278, 4.44, 9.829], [5.025, 7.752, 8.482], [9.002, 6.321, 5.253], [6.118, 1.869, 10.181], [10.246, 2.674, 7.796], [9.294, 1.709, 11.839], [6.013, 2.256, 8.629], [7.799, 1.197, 12.207], [3.163, 4.462, 7.034], [10.263, 2.821, 9.398], [1.077, 4.858, 11.439], [6.242, 9.935, 10.962], [3.552, 1.296, 5.714], [1.809, 5.321, 6.732], [9.981, 9.496, 14.393], [9.44, 5.14, 6.282], [1.423, 5.681, 8.285], [2.34, 0.419, 6.348], [9.964, 4.648, 11.445], [8.935, 7.883, 5.613], [7.305, 10.165, 7.199], [3.298, 0.317, 10.529], [10.444, 0.928, 12.62], [4.047, 4.688, 8.426], [1.264, 8.144, 6.113], [5.156, 1.198, 7.732], [0.493, 4.634, 6.012], [6.066, 7.795, 9.703], [6.341, 0.931, 11.502], [9.47, 1.653, 10.22], [9.471, 5.82, 7.759], [0.996, 1.225, 5.942], [10.416, 8.448, 5.209], [9.089, 5.664, 12.284], [2.024, 6.709, 5.866], [6.22, 2.295, 5.604], [6.49, 9.203, 6.151], [7.465, 2.416, 7.92], [5.609, 8.139, 7.006], [10.184, 7.169, 9.916], [2.268, 9.375, 5.825], [1.306, 2.763, 9.868], [5.518, 10.246, 5.416], [4.39, 5.039, 23.878], [0.503, 8.569, 20.269], [6.875, 10.288, 22.11], [8.35, 3.288, 23.497], [9.696, 7.063, 19.842], [5.548, 8.464, 20.203], [5.202, 3.734, 17.981], [1.625, 3.285, 22.111], [4.393, 8.537, 23.874], [6.872, 3.289, 22.115], [9.597, 3.296, 21.91], [4.393, 1.538, 23.875], [0.225, 6.594, 18.15], [5.76, 5.039, 22.405], [4.35, 10.29, 21.918], [2.915, 0.47, 18.399], [8.029, 4.026, 17.141], [1.625, 6.784, 22.114], [1.95, 1.533, 23.925], [9.645, 1.54, 23.863], [0.262, 4.069, 17.473], [0.511, 5.035, 22.396], [8.002, 8.759, 16.468], [7.204, 8.539, 23.926], [1.95, 5.032, 23.926], [8.068, 6.386, 18.908], [3.134, 8.381, 19.352], [0.196, 9.491, 17.657], [9.392, 10.109, 16.226], [0.515, 8.534, 22.394], [4.346, 6.79, 21.919], [5.721, 4.877, 20.274], [9.085, 0.96, 17.984], [9.847, 4.004, 15.093], [2.5, 1.921, 16.926], [5.298, 9.836, 17.784], [6.838, 4.864, 18.496], [0.515, 1.534, 22.394], [7.206, 1.537, 23.925], [0.156, 1.493, 20.274], [8.415, 6.235, 15.085], [10.055, 10.272, 19.483], [4.269, 3.346, 19.776], [1.95, 8.536, 23.925], [5.113, 1.517, 20.162], [6.874, 6.788, 22.115], [1.628, 10.285, 22.108], [9.474, 2.603, 16.675], [5.569, 6.466, 18.124], [4.19, 1.031, 15.92], [9.643, 5.04, 23.871], [1.531, 4.894, 18.841], [9.645, 8.536, 23.866], [8.351, 6.786, 23.498], [4.345, 3.293, 21.92], [9.598, 6.789, 21.909], [7.203, 5.038, 23.928], [3.096, 3.284, 23.504], [8.351, 10.286, 23.495], [5.762, 1.537, 22.403], [9.601, 10.288, 21.909], [3.097, 10.284, 23.501], [5.796, 9.769, 15.142], [8.39, 4.607, 13.924], [8.572, 8.891, 19.6], [4.205, 6.752, 19.716], [3.097, 6.784, 23.504], [5.763, 8.538, 22.403], [4.237, 10.164, 19.584], [5.208, 6.503, 15.18], [0.206, 5.2, 20.299], [10.061, 5.747, 16.312], [6.803, 3.548, 14.177], [4.219, 5.132, 16.441], [2.941, 7.347, 13.821], [2.563, 3.108, 18.65], [0.663, 1.474, 16.279], [1.886, 8.13, 17.43], [3.104, 5.067, 20.212], [5.75, 7.845, 12.538], [3.044, 3.467, 15.863], [2.903, 6.134, 17.937], [6.924, 8.327, 18.367], [1.892, 9.881, 13.246], [6.285, 1.576, 14.776], [8.799, 2.98, 19.857], [3.115, 1.023, 12.6], [6.698, 7.771, 14.591], [8.355, 1.302, 15.494], [1.04, 6.743, 15.689]]}, "structure_after_r2SCAN": {"cell_angstrom": [10.5, 10.5, 29.0], "elements": "O Si O O Si Si O O O O O Si O Si O Si O O Si O O O O Si Si O Si O Si O Si O O O Si Si O O Si O O O Si O Si O Si Si Si O O O Si Si O O O Si O O O O O O O Si O O O O O O O O O Hf Hf O O O O O O O O Hf O O O O O O O Hf O O O O O O Hf Hf O O O O Hf O Hf Hf O O O Hf Hf O O O O Hf O O O Hf O Hf O O O Hf Hf Hf O Hf O Hf O Hf Hf Hf Hf O O Hf O Y Tl O O Y O O O O Y O Y Tl Y Y O O", "tags": "100000110010011000101101101111001010101110010001001100001110001000001010212211122222122112221212211112211111122111121221112122222222221111221111111111111111111111", "positions_angstrom": [[8.701, 9.354, 9.496], [5.124, 1.172, 6.094], [5.323, 3.706, 8.432], [8.865, 1.651, 5.797], [7.66, 2.62, 6.316], [10.136, 1.412, 6.767], [9.369, 3.09, 12.257], [2.907, 3.241, 12.095], [8.237, 4.099, 6.063], [4.528, 6.225, 8.438], [10.659, 9.066, 11.328], [8.641, 9.618, 7.924], [7.549, 8.554, 5.072], [5.275, 9.156, 15.685], [4.169, 8.026, 15.458], [0.167, 6.698, 8.458], [8.772, 8.165, 7.222], [3.753, 8.69, 8.899], [3.319, 10.232, 9.167], [9.89, 0.076, 7.645], [9.497, 4.131, 9.904], [5.454, 1.027, 12.714], [0.75, 8.021, 7.662], [9.43, 8.397, 10.58], [0.744, 9.791, 12.682], [2.434, 0.303, 7.958], [6.531, 8.257, 11.072], [8.144, 8.049, 11.516], [2.125, 3.828, 10.829], [3.202, 4.474, 9.791], [5.025, 7.752, 8.482], [9.002, 6.321, 5.253], [6.185, 1.822, 10.166], [10.246, 2.674, 7.796], [9.37, 1.515, 11.777], [6.013, 2.256, 8.629], [7.899, 0.913, 12.093], [3.163, 4.462, 7.034], [10.261, 2.775, 9.397], [0.919, 4.829, 11.446], [6.23, 9.831, 10.87], [3.552, 1.296, 5.714], [1.809, 5.321, 6.732], [10.654, 8.961, 13.927], [9.44, 5.14, 6.282], [1.423, 5.681, 8.285], [2.34, 0.419, 6.348], [9.804, 4.542, 11.452], [8.935, 7.883, 5.613], [7.305, 10.165, 7.199], [3.535, 0.532, 10.455], [10.59, 0.812, 12.533], [4.047, 4.688, 8.426], [1.264, 8.144, 6.113], [5.156, 1.198, 7.732], [0.493, 4.634, 6.012], [6.21, 7.736, 9.57], [6.388, 0.815, 11.432], [9.517, 1.543, 10.161], [9.471, 5.82, 7.759], [0.996, 1.225, 5.942], [10.416, 8.448, 5.209], [8.816, 5.433, 12.356], [2.024, 6.709, 5.866], [6.22, 2.295, 5.604], [6.49, 9.203, 6.151], [7.465, 2.416, 7.92], [5.609, 8.139, 7.006], [10.099, 7.082, 9.903], [2.268, 9.375, 5.825], [1.281, 2.759, 9.923], [5.518, 10.246, 5.416], [5.078, 4.185, 23.228], [1.134, 7.724, 19.654], [7.562, 9.434, 21.46], [9.037, 2.434, 22.847], [10.357, 6.218, 19.21], [6.229, 7.633, 19.555], [5.691, 3.034, 17.278], [2.312, 2.431, 21.462], [5.08, 7.683, 23.225], [7.559, 2.435, 21.465], [10.285, 2.442, 21.26], [5.08, 0.684, 23.225], [1.094, 5.868, 17.657], [6.447, 4.185, 21.755], [5.038, 9.436, 21.268], [3.505, -0.442, 17.81], [8.166, 2.806, 16.368], [2.312, 5.931, 21.464], [2.638, 0.679, 23.275], [10.332, 0.686, 23.214], [0.867, 3.379, 16.936], [1.199, 4.181, 21.747], [8.564, 8.242, 15.884], [7.892, 7.685, 23.276], [2.637, 4.178, 23.277], [8.952, 5.418, 17.921], [3.791, 7.541, 18.798], [0.804, 8.704, 17.117], [10.023, 9.504, 15.792], [1.202, 7.68, 21.744], [5.034, 5.936, 21.269], [6.47, 3.987, 19.578], [9.672, 0.2, 17.531], [10.141, 3.456, 14.715], [3.07, 1.07, 16.46], [5.955, 9.013, 17.217], [7.457, 4.059, 17.778], [1.202, 0.68, 21.744], [7.893, 0.683, 23.275], [0.901, 0.643, 19.645], [9.014, 5.792, 15.098], [10.627, 9.452, 18.944], [4.937, 2.527, 19.114], [2.638, 7.682, 23.275], [5.781, 0.691, 19.483], [7.561, 5.934, 21.465], [2.315, 9.431, 21.458], [10.013, 1.96, 16.15], [6.295, 5.692, 17.509], [4.743, 0.212, 15.531], [10.331, 4.186, 23.221], [2.284, 4.17, 18.199], [10.332, 7.682, 23.216], [9.038, 5.932, 22.848], [5.032, 2.439, 21.27], [10.285, 5.935, 21.259], [7.89, 4.184, 23.278], [3.783, 2.43, 22.854], [9.038, 9.432, 22.845], [6.45, 0.683, 21.753], [10.288, 9.434, 21.259], [3.785, 9.43, 22.851], [6.481, 9.176, 14.611], [8.346, 4.184, 13.99], [9.192, 7.92, 19.022], [4.913, 5.939, 19.037], [3.784, 5.93, 22.854], [6.45, 7.684, 21.753], [4.908, 9.319, 18.998], [6.562, 5.44, 14.557], [0.92, 4.338, 19.663], [10.753, 5.166, 15.844], [6.832, 2.985, 13.982], [4.916, 4.335, 15.528], [3.357, 7.444, 13.142], [3.183, 2.292, 18.05], [1.226, 0.758, 15.786], [2.596, 7.428, 16.861], [3.823, 4.261, 19.564], [5.835, 7.548, 12.289], [3.686, 2.465, 15.073], [3.688, 5.325, 17.206], [7.606, 7.478, 17.662], [2.331, 9.896, 12.764], [6.851, 1.026, 14.736], [9.71, 2.362, 19.154], [3.324, 1.403, 12.925], [7.523, 7.309, 13.909], [9.013, 0.641, 14.966], [1.672, 6.183, 15.122]]}, "run_times": ["melt and quench of 2 cells with the learned potential PET-MAD, 64 runs (162 atoms): 1,993 to 5,493 s each on 4 vCPUs (AMD EPYC, Intel Xeon).", "r²SCAN relaxation, 126 runs (162 atoms): 98 to 1,571 s each on 16 vCPUs (AMD EPYC, Intel Xeon).", "HSE06 single point, 3 runs (162 atoms): 834 to 1,563 s each on 16 vCPUs (Intel Xeon)."]}